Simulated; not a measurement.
{"material": "amorphous Nb₂Sr₂O₇ on 4H-SiC", "family": "amorphous insulators on GaN and silicon carbide", "design": {"channel": "4H-SiC", "host": "Sr", "guest": "Nb", "share": 0.5, "nitrogen": 0}, "what": "one periodic stack of amorphous Nb₂Sr₂O₇ and 4H-SiC(0001), with two interfaces", "formula": "Nb16Sr16C120H24O68Si120", "method": "Quenched from the melt with the learned potential PET-MAD, and partly relaxed in r²SCAN with the channel's inner planes held. The barriers use this stack's line-up, HSE06 edges for the channel, and dielectric-dependent PBE0 edges for the vibrating glass. The channel is two mirrored halves, whose backs are capped with hydrogen and face each other across a gap.", "check_against_measurements": {"summary": "Barriers for holes were compared with 18 photoemission values from three groups, mostly of simple oxides on GaN. A change of insulator within one group's values was 0.63 eV off, against 1.03 eV for predicting no change, but among the metal oxides alone it was hardly better than predicting no change. Barriers for electrons failed the same check (1.6 eV off, no better than no change), and oxynitrides, the interface's own dipole and the other properties are unchecked.", "properties": {"barrier for holes": {"bar": "missed, with an error in a change of 0.63 eV, where 0.5 was allowed and predicting no change gives 1.03", "least_change_taken_as_resolved": "0.65 eV"}}, "failed": {"barrier for electrons": "an error in a change of 1.63 eV, against a bar of 0.50 and 1.60 for predicting no change"}}, "known_limit": "Against 12 measured cases on GaN and SiC, ten of this method's conduction edges were within about 0.8 eV, as often high as low. MgO's was about 3 eV too low, and that of an oxide of Al and Ti 1.5 eV too high. So a change in the barrier for electrons between insulators was no better than predicting none.", "caveats": ["By our own rule, a cell is partly crystallised if its cations' strongest Bragg peak is over half a perfect crystal's. Glassy ones have 0.15 to 0.4 of it, and some lie between.", "The hybrid's gaps of these glasses can miss those of real films by about 2 eV either way. Silica's is 9.9 eV against a measured 8.9 (Afanas'ev and Stesmans, 2000), and MgO's barriers on GaN are 2.3 eV for holes and 0.1 for electrons, against a measured 1.2 and 2.8 (Supardan and colleagues, 2019)."], "quench_ps": 13.8, "partly_crystallised": false, "strongest_bragg_peak_of_the_cations": 0.271, "barriers_ev": {"electrons": -1.249, "holes": 4.017}, "r2scan_gap_at_one_k_point_ev": 0.207, "largest_force_left_ev_angstrom": 0.71, "structure_from_learned_potential": {"lattice_angstrom": [[9.228, 5.328, 0.0], [-9.228, 5.328, 0.0], [0.0, 0.0, 48.57]], "sites_fractional": [["Si", 0.0064, 0.5051, 0.5671], ["Si", 0.1614, 0.841, 0.5648], ["Si", 0.0036, 0.0095, 0.5625], ["Si", 0.1709, 0.3395, 0.5651], ["Si", 0.3384, 0.6676, 0.5632], ["Si", 0.3311, 0.172, 0.5645], ["Si", 0.5047, 0.5017, 0.5625], ["Si", 0.6791, 0.8338, 0.5647], ["Si", 0.4945, 0.996, 0.5671], ["Si", 0.6626, 0.3292, 0.5658], ["Si", 0.8309, 0.6624, 0.5623], ["Si", 0.8303, 0.1655, 0.5676], ["C", 0.1697, 0.6729, 0.5525], ["C", 0.3321, 0.0022, 0.5521], ["C", 0.1674, 0.1735, 0.5505], ["C", 0.3359, 0.5006, 0.5505], ["C", 0.5068, 0.8353, 0.5526], ["C", 0.5015, 0.3347, 0.5509], ["C", 0.6684, 0.666, 0.5499], ["C", 0.8355, 0.005, 0.5511], ["C", 0.6635, 0.1632, 0.553], ["C", 0.835, 0.4971, 0.5522], ["C", 0.9955, 0.8356, 0.5506], ["C", 0.0005, 0.3352, 0.5535], ["Si", 0.1669, 0.6678, 0.5131], ["Si", 0.3336, 0.0003, 0.5131], ["Si", 0.1667, 0.1683, 0.5122], ["Si", 0.3333, 0.4994, 0.5121], ["Si", 0.5017, 0.8345, 0.5132], ["Si", 0.5004, 0.3332, 0.5124], ["Si", 0.6668, 0.6666, 0.5117], ["Si", 0.8334, 0.0014, 0.5126], ["Si", 0.6659, 0.1656, 0.5136], ["Si", 0.8337, 0.4987, 0.513], ["Si", 0.9993, 0.8338, 0.5121], ["Si", 0.9996, 0.3333, 0.5136], ["C", 0.1667, 0.5, 0.4995], ["C", 0.3333, 0.8333, 0.4995], ["C", 0.1667, 1.0, 0.4995], ["C", 0.3333, 0.3333, 0.4995], ["C", 0.5, 0.6667, 0.4995], ["C", 0.5, 0.1667, 0.4995], ["C", 0.6667, 0.5, 0.4995], ["C", 0.8333, 0.8333, 0.4995], ["C", 0.6667, 1.0, 0.4995], ["C", 0.8333, 0.3333, 0.4995], ["C", 0.0, 0.6667, 0.4995], ["C", 0.0, 0.1667, 0.4995], ["Si", 0.1667, 0.5, 0.4605], ["Si", 0.3333, 0.8333, 0.4605], ["Si", 0.1667, 1.0, 0.4605], ["Si", 0.3333, 0.3333, 0.4605], ["Si", 0.5, 0.6667, 0.4605], ["Si", 0.5, 0.1667, 0.4605], ["Si", 0.6667, 0.5, 0.4605], ["Si", 0.8333, 0.8333, 0.4605], ["Si", 0.6667, 1.0, 0.4605], ["Si", 0.8333, 0.3333, 0.4605], ["Si", 0.0, 0.6667, 0.4605], ["Si", 0.0, 0.1667, 0.4605], ["C", 0.1667, 0.6667, 0.4476], ["C", 0.3333, 0.0, 0.4476], ["C", 0.1667, 0.1667, 0.4476], ["C", 0.3333, 0.5, 0.4476], ["C", 0.5, 0.8333, 0.4476], ["C", 0.5, 0.3333, 0.4476], ["C", 0.6667, 0.6667, 0.4476], ["C", 0.8333, 0.0, 0.4476], ["C", 0.6667, 0.1667, 0.4476], ["C", 0.8333, 0.5, 0.4476], ["C", 0.0, 0.8333, 0.4476], ["C", 0.0, 0.3333, 0.4476], ["Si", 0.1667, 0.6667, 0.4087], ["Si", 0.3333, 0.0, 0.4087], ["Si", 0.1667, 0.1667, 0.4087], ["Si", 0.3333, 0.5, 0.4087], ["Si", 0.5, 0.8333, 0.4087], ["Si", 0.5, 0.3333, 0.4087], ["Si", 0.6667, 0.6667, 0.4087], ["Si", 0.8333, 0.0, 0.4087], ["Si", 0.6667, 0.1667, 0.4087], ["Si", 0.8333, 0.5, 0.4087], ["Si", 0.0, 0.8333, 0.4087], ["Si", 0.0, 0.3333, 0.4087], ["C", 1.0, 0.5, 0.3959], ["C", 0.1667, 0.8333, 0.3959], ["C", 0.0, 0.0, 0.3959], ["C", 0.1667, 0.3333, 0.3959], ["C", 0.3333, 0.6667, 0.3959], ["C", 0.3333, 0.1667, 0.3959], ["C", 0.5, 0.5, 0.3959], ["C", 0.6667, 0.8333, 0.3959], ["C", 0.5, 1.0, 0.3959], ["C", 0.6667, 0.3333, 0.3959], ["C", 0.8333, 0.6667, 0.3959], ["C", 0.8333, 0.1667, 0.3959], ["Si", 1.0, 0.5, 0.3569], ["Si", 0.1667, 0.8333, 0.3569], ["Si", 0.0, 0.0, 0.3569], ["Si", 0.1667, 0.3333, 0.3569], ["Si", 0.3333, 0.6667, 0.3569], ["Si", 0.3333, 0.1667, 0.3569], ["Si", 0.5, 0.5, 0.3569], ["Si", 0.6667, 0.8333, 0.3569], ["Si", 0.5, 1.0, 0.3569], ["Si", 0.6667, 0.3333, 0.3569], ["Si", 0.8333, 0.6667, 0.3569], ["Si", 0.8333, 0.1667, 0.3569], ["C", 0.1667, 0.6667, 0.3439], ["C", 0.3333, 0.0, 0.3439], ["C", 0.1667, 0.1667, 0.3439], ["C", 0.3333, 0.5, 0.3439], ["C", 0.5, 0.8333, 0.3439], ["C", 0.5, 0.3333, 0.3439], ["C", 0.6667, 0.6667, 0.3439], ["C", 0.8333, 0.0, 0.3439], ["C", 0.6667, 0.1667, 0.3439], ["C", 0.8333, 0.5, 0.3439], ["C", 0.0, 0.8333, 0.3439], ["C", 0.0, 0.3333, 0.3439], ["H", 0.1667, 0.6667, 0.3218], ["H", 0.3333, 0.0, 0.3218], ["H", 0.1667, 0.1667, 0.3218], ["H", 0.3333, 0.5, 0.3218], ["H", 0.5, 0.8333, 0.3218], ["H", 0.5, 0.3333, 0.3218], ["H", 0.6667, 0.6667, 0.3218], ["H", 0.8333, 0.0, 0.3218], ["H", 0.6667, 0.1667, 0.3218], ["H", 0.8333, 0.5, 0.3218], ["H", 0.0, 0.8333, 0.3218], ["H", 0.0, 0.3333, 0.3218], ["Si", 0.0032, 0.5056, 0.9992], ["Si", 0.1714, 0.8433, 0.9997], ["Si", 0.0, 0.9999, 0.002], ["Si", 0.168, 0.3373, 0.9969], ["Si", 0.3335, 0.6716, 0.9991], ["Si", 0.3358, 0.17, 0.9988], ["Si", 0.5045, 0.5021, 0.0002], ["Si", 0.6697, 0.8362, 0.0011], ["Si", 0.5036, 0.0016, 0.9999], ["Si", 0.6695, 0.3375, 0.9999], ["Si", 0.8365, 0.6698, 0.0017], ["Si", 0.8363, 0.1679, 0.9994], ["C", 0.1682, 0.672, 0.0129], ["C", 0.3399, 0.0062, 0.013], ["C", 0.168, 0.1697, 0.012], ["C", 0.3356, 0.5024, 0.0115], ["C", 0.5027, 0.8357, 0.0131], ["C", 0.5025, 0.3355, 0.0129], ["C", 0.6687, 0.6692, 0.0136], ["C", 0.8347, 0.0023, 0.014], ["C", 0.6696, 0.1702, 0.0123], ["C", 0.8346, 0.5021, 0.0131], ["C", 0.0013, 0.8349, 0.0141], ["C", 0.0024, 0.3363, 0.0119], ["Si", 0.1669, 0.6675, 0.0514], ["Si", 0.3347, 0.0011, 0.0516], ["Si", 0.1672, 0.1678, 0.0512], ["Si", 0.3331, 0.5, 0.051], ["Si", 0.5, 0.8336, 0.0518], ["Si", 0.5002, 0.3333, 0.0517], ["Si", 0.6667, 0.667, 0.0522], ["Si", 0.8335, 0.0007, 0.0523], ["Si", 0.6671, 0.1675, 0.0515], ["Si", 0.8337, 0.5001, 0.0519], ["Si", 0.0004, 0.8333, 0.0523], ["Si", 0.0009, 0.3339, 0.051], ["C", 0.1667, 0.5, 0.0647], ["C", 0.3333, 0.8333, 0.0647], ["C", 0.1667, 1.0, 0.0647], ["C", 0.3333, 0.3333, 0.0647], ["C", 0.5, 0.6667, 0.0647], ["C", 0.5, 0.1667, 0.0647], ["C", 0.6667, 0.5, 0.0647], ["C", 0.8333, 0.8333, 0.0647], ["C", 0.6667, 1.0, 0.0647], ["C", 0.8333, 0.3333, 0.0647], ["C", 0.0, 0.6667, 0.0647], ["C", 0.0, 0.1667, 0.0647], ["Si", 0.1667, 0.5, 0.1037], ["Si", 0.3333, 0.8333, 0.1037], ["Si", 0.1667, 1.0, 0.1037], ["Si", 0.3333, 0.3333, 0.1037], ["Si", 0.5, 0.6667, 0.1037], ["Si", 0.5, 0.1667, 0.1037], ["Si", 0.6667, 0.5, 0.1037], ["Si", 0.8333, 0.8333, 0.1037], ["Si", 0.6667, 1.0, 0.1037], ["Si", 0.8333, 0.3333, 0.1037], ["Si", 0.0, 0.6667, 0.1037], ["Si", 0.0, 0.1667, 0.1037], ["C", 0.1667, 0.6667, 0.1167], ["C", 0.3333, 0.0, 0.1167], ["C", 0.1667, 0.1667, 0.1167], ["C", 0.3333, 0.5, 0.1167], ["C", 0.5, 0.8333, 0.1167], ["C", 0.5, 0.3333, 0.1167], ["C", 0.6667, 0.6667, 0.1167], ["C", 0.8333, 0.0, 0.1167], ["C", 0.6667, 0.1667, 0.1167], ["C", 0.8333, 0.5, 0.1167], ["C", 0.0, 0.8333, 0.1167], ["C", 0.0, 0.3333, 0.1167], ["Si", 0.1667, 0.6667, 0.1555], ["Si", 0.3333, 0.0, 0.1555], ["Si", 0.1667, 0.1667, 0.1555], ["Si", 0.3333, 0.5, 0.1555], ["Si", 0.5, 0.8333, 0.1555], ["Si", 0.5, 0.3333, 0.1555], ["Si", 0.6667, 0.6667, 0.1555], ["Si", 0.8333, 0.0, 0.1555], ["Si", 0.6667, 0.1667, 0.1555], ["Si", 0.8333, 0.5, 0.1555], ["Si", 0.0, 0.8333, 0.1555], ["Si", 0.0, 0.3333, 0.1555], ["C", 1.0, 0.5, 0.1684], ["C", 0.1667, 0.8333, 0.1684], ["C", 0.0, 0.0, 0.1684], ["C", 0.1667, 0.3333, 0.1684], ["C", 0.3333, 0.6667, 0.1684], ["C", 0.3333, 0.1667, 0.1684], ["C", 0.5, 0.5, 0.1684], ["C", 0.6667, 0.8333, 0.1684], ["C", 0.5, 1.0, 0.1684], ["C", 0.6667, 0.3333, 0.1684], ["C", 0.8333, 0.6667, 0.1684], ["C", 0.8333, 0.1667, 0.1684], ["Si", 1.0, 0.5, 0.2074], ["Si", 0.1667, 0.8333, 0.2074], ["Si", 0.0, 0.0, 0.2074], ["Si", 0.1667, 0.3333, 0.2074], ["Si", 0.3333, 0.6667, 0.2074], ["Si", 0.3333, 0.1667, 0.2074], ["Si", 0.5, 0.5, 0.2074], ["Si", 0.6667, 0.8333, 0.2074], ["Si", 0.5, 1.0, 0.2074], ["Si", 0.6667, 0.3333, 0.2074], ["Si", 0.8333, 0.6667, 0.2074], ["Si", 0.8333, 0.1667, 0.2074], ["C", 0.1667, 0.6667, 0.2203], ["C", 0.3333, 0.0, 0.2203], ["C", 0.1667, 0.1667, 0.2203], ["C", 0.3333, 0.5, 0.2203], ["C", 0.5, 0.8333, 0.2203], ["C", 0.5, 0.3333, 0.2203], ["C", 0.6667, 0.6667, 0.2203], ["C", 0.8333, 0.0, 0.2203], ["C", 0.6667, 0.1667, 0.2203], ["C", 0.8333, 0.5, 0.2203], ["C", 0.0, 0.8333, 0.2203], ["C", 0.0, 0.3333, 0.2203], ["H", 0.1667, 0.6667, 0.2424], ["H", 0.3333, 0.0, 0.2424], ["H", 0.1667, 0.1667, 0.2424], ["H", 0.3333, 0.5, 0.2424], ["H", 0.5, 0.8333, 0.2424], ["H", 0.5, 0.3333, 0.2424], ["H", 0.6667, 0.6667, 0.2424], ["H", 0.8333, 0.0, 0.2424], ["H", 0.6667, 0.1667, 0.2424], ["H", 0.8333, 0.5, 0.2424], ["H", 0.0, 0.8333, 0.2424], ["H", 0.0, 0.3333, 0.2424], ["O", 0.0219, 0.5197, 0.6005], ["O", 0.8259, 0.1528, 0.601], ["O", 0.715, 0.3038, 0.8705], ["Sr", 0.9407, 0.3474, 0.9305], ["Sr", 0.0128, 0.1899, 0.6328], ["Nb", 0.3711, 0.5026, 0.6205], ["O", 0.6272, 0.5369, 0.8227], ["O", 0.7806, 0.6896, 0.8708], ["O", 0.166, 0.9121, 0.8222], ["O", 0.659, 0.4935, 0.7562], ["O", 0.9831, 0.8305, 0.9173], ["O", 0.6486, 0.3342, 0.6632], ["O", 0.6845, 0.6759, 0.9246], ["O", 0.4899, 0.8358, 0.8486], ["O", 0.7498, 0.1182, 0.836], ["O", 0.2856, 0.1211, 0.894], ["Sr", 0.2214, 0.7322, 0.6256], ["Nb", 0.8533, 0.354, 0.8447], ["O", 0.998, 0.5117, 0.9663], ["O", 0.3326, 0.6826, 0.9663], ["O", 0.0334, 0.8939, 0.7541], ["Nb", 0.1836, 0.0126, 0.8637], ["O", 0.8282, 0.6727, 0.9673], ["Nb", 0.701, 0.4848, 0.7955], ["O", 0.8386, 0.9873, 0.9219], ["Nb", 0.3525, 0.1152, 0.8076], ["Sr", 0.4462, 0.1633, 0.6292], ["O", 0.4089, 0.6474, 0.6449], ["Nb", 0.6691, 0.4536, 0.7186], ["O", 0.7899, 0.3789, 0.8096], ["Sr", 0.8267, 0.4836, 0.6283], ["O", 0.3178, 0.1863, 0.5966], ["O", 0.1362, 0.8178, 0.8772], ["O", 0.8466, 0.5388, 0.9155], ["Sr", 0.732, 0.8901, 0.8751], ["Sr", 0.9715, 0.2872, 0.7182], ["O", 0.2664, 0.218, 0.7265], ["O", 0.3616, 0.3646, 0.6478], ["Sr", 0.3977, 0.5784, 0.9322], ["O", 0.8954, 0.658, 0.7938], ["O", 0.048, 0.2242, 0.7643], ["Nb", 0.6597, 0.9908, 0.9396], ["O", 0.65, 0.323, 0.5989], ["Sr", 0.0502, 0.187, 0.8164], ["Nb", 0.6729, 0.1993, 0.6808], ["Nb", 0.546, 0.0088, 0.8323], ["O", 0.2134, 0.1012, 0.6736], ["O", 0.4382, 0.0867, 0.8479], ["Nb", 0.6689, 0.4966, 0.9402], ["O", 0.9823, 0.9794, 0.9681], ["O", 0.8273, 0.6584, 0.5968], ["O", 0.6707, 0.3532, 0.9652], ["O", 0.3458, 0.6527, 0.5965], ["Sr", 0.2106, 0.6238, 0.8622], ["O", 0.9907, 0.752, 0.6441], ["O", 0.4733, 0.9765, 0.6008], ["O", 0.5002, 0.4168, 0.7013], ["O", 0.1908, 0.3628, 0.5998], ["Sr", 0.1534, 0.1507, 0.9354], ["O", 0.0151, 0.0198, 0.5968], ["O", 0.4537, 0.0016, 0.7987], ["O", 0.1602, 0.3423, 0.6863], ["Sr", 0.4615, 0.1339, 0.9304], ["Nb", 0.0985, 0.1031, 0.7459], ["O", 0.9508, 0.5563, 0.8585], ["O", 0.1758, 0.8728, 0.9676], ["O", 0.9668, 0.0558, 0.7176], ["Nb", 0.8503, 0.8372, 0.9416], ["O", 0.6825, 0.8431, 0.9671], ["O", 0.1312, 0.849, 0.5979], ["O", 0.5159, 0.5183, 0.5969], ["Nb", 0.9244, 0.6756, 0.8857], ["Nb", 0.0182, 0.8605, 0.793], ["O", 0.8183, 0.6119, 0.7047], ["O", 0.205, 0.0972, 0.7841], ["O", 0.5301, 0.0284, 0.6673], ["O", 0.5412, 0.8452, 0.9154], ["O", 0.34, 0.1803, 0.9657], ["Sr", 0.6262, 0.9164, 0.6301], ["O", 0.0154, 0.0114, 0.8651], ["O", 0.1818, 0.5368, 0.9063], ["O", 0.1671, 0.3386, 0.9633], ["Sr", 0.5209, 0.3572, 0.8636], ["O", 0.528, 0.505, 0.9664], ["O", 0.5098, 0.2865, 0.7973], ["Sr", 0.9701, 0.8689, 0.6866], ["O", 0.0327, 0.3614, 0.846], ["O", 0.2785, 0.1906, 0.8372], ["Nb", 0.9313, 0.8386, 0.6166], ["O", 0.7116, 0.2915, 0.7182], ["O", 0.8268, 0.1517, 0.9661], ["Nb", 0.2958, 0.2873, 0.6857], ["O", 0.69, 0.1461, 0.919], ["O", 0.9103, 0.9308, 0.8056], ["O", 0.8732, 0.9211, 0.6451], ["O", 0.848, 0.2192, 0.6714], ["O", 0.5297, 0.3851, 0.9152], ["Sr", 0.1581, 0.7075, 0.937], ["O", 0.5199, 0.0002, 0.9657], ["O", 0.7181, 0.8289, 0.5971]]}, "structure_after_r2scan": {"lattice_angstrom": [[9.228, 5.328, 0.0], [-9.228, 5.328, 0.0], [0.0, 0.0, 48.57]], "sites_fractional": [["Si", 0.0051, 0.5033, 0.5667], ["Si", 0.1641, 0.8383, 0.5638], ["Si", 0.9999, 0.0028, 0.5624], ["Si", 0.1676, 0.3355, 0.5642], ["Si", 0.336, 0.6645, 0.5627], ["Si", 0.3289, 0.1691, 0.5643], ["Si", 0.503, 0.499, 0.5626], ["Si", 0.6686, 0.8306, 0.5639], ["Si", 0.4943, 0.9943, 0.5663], ["Si", 0.6616, 0.3274, 0.5655], ["Si", 0.8297, 0.6625, 0.5626], ["Si", 0.8311, 0.1637, 0.5671], ["C", 0.1686, 0.6703, 0.5522], ["C", 0.3321, 0.0013, 0.5518], ["C", 0.1642, 0.169, 0.5505], ["C", 0.3345, 0.4978, 0.5505], ["C", 0.5008, 0.8328, 0.5516], ["C", 0.4999, 0.3321, 0.551], ["C", 0.6666, 0.6639, 0.5501], ["C", 0.8331, 0.0013, 0.5513], ["C", 0.6638, 0.1618, 0.553], ["C", 0.8333, 0.4967, 0.5526], ["C", 0.9964, 0.8323, 0.5507], ["C", 0.999, 0.3336, 0.5531], ["Si", 0.1669, 0.6675, 0.5128], ["Si", 0.3337, 0.0003, 0.5128], ["Si", 0.1659, 0.1675, 0.5121], ["Si", 0.3334, 0.499, 0.5119], ["Si", 0.5004, 0.834, 0.5127], ["Si", 0.5001, 0.3329, 0.5124], ["Si", 0.6667, 0.6661, 0.5118], ["Si", 0.833, 0.0008, 0.5126], ["Si", 0.6662, 0.1654, 0.5135], ["Si", 0.8332, 0.4989, 0.513], ["Si", 0.9993, 0.833, 0.512], ["Si", 0.9992, 0.3329, 0.5134], ["C", 0.1667, 0.5, 0.4995], ["C", 0.3333, 0.8333, 0.4995], ["C", 0.1667, 1.0, 0.4995], ["C", 0.3333, 0.3333, 0.4995], ["C", 0.5, 0.6667, 0.4995], ["C", 0.5, 0.1667, 0.4995], ["C", 0.6667, 0.5, 0.4995], ["C", 0.8333, 0.8333, 0.4995], ["C", 0.6667, 1.0, 0.4995], ["C", 0.8333, 0.3333, 0.4995], ["C", 0.0, 0.6667, 0.4995], ["C", 0.0, 0.1667, 0.4995], ["Si", 0.1667, 0.5, 0.4605], ["Si", 0.3333, 0.8333, 0.4605], ["Si", 0.1667, 1.0, 0.4605], ["Si", 0.3333, 0.3333, 0.4605], ["Si", 0.5, 0.6667, 0.4605], ["Si", 0.5, 0.1667, 0.4605], ["Si", 0.6667, 0.5, 0.4605], ["Si", 0.8333, 0.8333, 0.4605], ["Si", 0.6667, 1.0, 0.4605], ["Si", 0.8333, 0.3333, 0.4605], ["Si", 0.0, 0.6667, 0.4605], ["Si", 0.0, 0.1667, 0.4605], ["C", 0.1667, 0.6667, 0.4476], ["C", 0.3333, 0.0, 0.4476], ["C", 0.1667, 0.1667, 0.4476], ["C", 0.3333, 0.5, 0.4476], ["C", 0.5, 0.8333, 0.4476], ["C", 0.5, 0.3333, 0.4476], ["C", 0.6667, 0.6667, 0.4476], ["C", 0.8333, 0.0, 0.4476], ["C", 0.6667, 0.1667, 0.4476], ["C", 0.8333, 0.5, 0.4476], ["C", 0.0, 0.8333, 0.4476], ["C", 0.0, 0.3333, 0.4476], ["Si", 0.1667, 0.6667, 0.4087], ["Si", 0.3333, 0.0, 0.4087], ["Si", 0.1667, 0.1667, 0.4087], ["Si", 0.3333, 0.5, 0.4087], ["Si", 0.5, 0.8333, 0.4087], ["Si", 0.5, 0.3333, 0.4087], ["Si", 0.6667, 0.6667, 0.4087], ["Si", 0.8333, 0.0, 0.4087], ["Si", 0.6667, 0.1667, 0.4087], ["Si", 0.8333, 0.5, 0.4087], ["Si", 0.0, 0.8333, 0.4087], ["Si", 0.0, 0.3333, 0.4087], ["C", 1.0, 0.5, 0.3959], ["C", 0.1667, 0.8333, 0.3959], ["C", 0.0, 0.0, 0.3959], ["C", 0.1667, 0.3333, 0.3959], ["C", 0.3333, 0.6667, 0.3959], ["C", 0.3333, 0.1667, 0.3959], ["C", 0.5, 0.5, 0.3959], ["C", 0.6667, 0.8333, 0.3959], ["C", 0.5, 1.0, 0.3959], ["C", 0.6667, 0.3333, 0.3959], ["C", 0.8333, 0.6667, 0.3959], ["C", 0.8333, 0.1667, 0.3959], ["Si", 1.0, 0.5, 0.3569], ["Si", 0.1667, 0.8333, 0.3569], ["Si", 0.0, 0.0, 0.3569], ["Si", 0.1667, 0.3333, 0.3569], ["Si", 0.3333, 0.6667, 0.3569], ["Si", 0.3333, 0.1667, 0.3569], ["Si", 0.5, 0.5, 0.3569], ["Si", 0.6667, 0.8333, 0.3569], ["Si", 0.5, 1.0, 0.3569], ["Si", 0.6667, 0.3333, 0.3569], ["Si", 0.8333, 0.6667, 0.3569], ["Si", 0.8333, 0.1667, 0.3569], ["C", 0.1667, 0.6667, 0.3439], ["C", 0.3333, 0.0, 0.3439], ["C", 0.1667, 0.1667, 0.3439], ["C", 0.3333, 0.5, 0.3439], ["C", 0.5, 0.8333, 0.3439], ["C", 0.5, 0.3333, 0.3439], ["C", 0.6667, 0.6667, 0.3439], ["C", 0.8333, 0.0, 0.3439], ["C", 0.6667, 0.1667, 0.3439], ["C", 0.8333, 0.5, 0.3439], ["C", 0.0, 0.8333, 0.3439], ["C", 0.0, 0.3333, 0.3439], ["H", 0.1667, 0.6667, 0.3218], ["H", 0.3333, 0.0, 0.3218], ["H", 0.1667, 0.1667, 0.3218], ["H", 0.3333, 0.5, 0.3218], ["H", 0.5, 0.8333, 0.3218], ["H", 0.5, 0.3333, 0.3218], ["H", 0.6667, 0.6667, 0.3218], ["H", 0.8333, 0.0, 0.3218], ["H", 0.6667, 0.1667, 0.3218], ["H", 0.8333, 0.5, 0.3218], ["H", 0.0, 0.8333, 0.3218], ["H", 0.0, 0.3333, 0.3218], ["Si", 0.001, 0.5031, 0.9994], ["Si", 0.1704, 0.8407, 0.9992], ["Si", 0.9974, 0.9956, 0.0018], ["Si", 0.1654, 0.3355, 0.9973], ["Si", 0.3313, 0.6694, 0.9991], ["Si", 0.3339, 0.1676, 0.9991], ["Si", 0.5008, 0.4987, 0.0009], ["Si", 0.6677, 0.8327, 0.0011], ["Si", 0.5025, 0.9988, 0.0003], ["Si", 0.6669, 0.3339, 0.0006], ["Si", 0.8336, 0.6652, 0.0017], ["Si", 0.8346, 0.1646, 0.9998], ["C", 0.1666, 0.67, 0.0127], ["C", 0.338, 0.0034, 0.0127], ["C", 0.1653, 0.1668, 0.0116], ["C", 0.3333, 0.5005, 0.0115], ["C", 0.501, 0.8327, 0.0129], ["C", 0.5002, 0.3328, 0.0131], ["C", 0.6667, 0.6661, 0.0133], ["C", 0.8331, 0.9991, 0.0137], ["C", 0.6683, 0.1675, 0.0123], ["C", 0.8327, 0.4992, 0.0131], ["C", 0.9999, 0.8316, 0.0135], ["C", 0.0002, 0.3341, 0.0119], ["Si", 0.1667, 0.6674, 0.0514], ["Si", 0.3344, 0.0005, 0.0516], ["Si", 0.1664, 0.167, 0.0513], ["Si", 0.3328, 0.4998, 0.0511], ["Si", 0.4998, 0.833, 0.0518], ["Si", 0.4999, 0.3329, 0.0519], ["Si", 0.6665, 0.6666, 0.0522], ["Si", 0.8333, 0.0, 0.0522], ["Si", 0.6669, 0.1671, 0.0517], ["Si", 0.8333, 0.4998, 0.052], ["Si", 0.0002, 0.8326, 0.0522], ["Si", 0.0004, 0.3335, 0.0512], ["C", 0.1667, 0.5, 0.0647], ["C", 0.3333, 0.8333, 0.0647], ["C", 0.1667, 1.0, 0.0647], ["C", 0.3333, 0.3333, 0.0647], ["C", 0.5, 0.6667, 0.0647], ["C", 0.5, 0.1667, 0.0647], ["C", 0.6667, 0.5, 0.0647], ["C", 0.8333, 0.8333, 0.0647], ["C", 0.6667, 1.0, 0.0647], ["C", 0.8333, 0.3333, 0.0647], ["C", 0.0, 0.6667, 0.0647], ["C", 0.0, 0.1667, 0.0647], ["Si", 0.1667, 0.5, 0.1037], ["Si", 0.3333, 0.8333, 0.1037], ["Si", 0.1667, 1.0, 0.1037], ["Si", 0.3333, 0.3333, 0.1037], ["Si", 0.5, 0.6667, 0.1037], ["Si", 0.5, 0.1667, 0.1037], ["Si", 0.6667, 0.5, 0.1037], ["Si", 0.8333, 0.8333, 0.1037], ["Si", 0.6667, 1.0, 0.1037], ["Si", 0.8333, 0.3333, 0.1037], ["Si", 0.0, 0.6667, 0.1037], ["Si", 0.0, 0.1667, 0.1037], ["C", 0.1667, 0.6667, 0.1167], ["C", 0.3333, 0.0, 0.1167], ["C", 0.1667, 0.1667, 0.1167], ["C", 0.3333, 0.5, 0.1167], ["C", 0.5, 0.8333, 0.1167], ["C", 0.5, 0.3333, 0.1167], ["C", 0.6667, 0.6667, 0.1167], ["C", 0.8333, 0.0, 0.1167], ["C", 0.6667, 0.1667, 0.1167], ["C", 0.8333, 0.5, 0.1167], ["C", 0.0, 0.8333, 0.1167], ["C", 0.0, 0.3333, 0.1167], ["Si", 0.1667, 0.6667, 0.1555], ["Si", 0.3333, 0.0, 0.1555], ["Si", 0.1667, 0.1667, 0.1555], ["Si", 0.3333, 0.5, 0.1555], ["Si", 0.5, 0.8333, 0.1555], ["Si", 0.5, 0.3333, 0.1555], ["Si", 0.6667, 0.6667, 0.1555], ["Si", 0.8333, 0.0, 0.1555], ["Si", 0.6667, 0.1667, 0.1555], ["Si", 0.8333, 0.5, 0.1555], ["Si", 0.0, 0.8333, 0.1555], ["Si", 0.0, 0.3333, 0.1555], ["C", 1.0, 0.5, 0.1684], ["C", 0.1667, 0.8333, 0.1684], ["C", 0.0, 0.0, 0.1684], ["C", 0.1667, 0.3333, 0.1684], ["C", 0.3333, 0.6667, 0.1684], ["C", 0.3333, 0.1667, 0.1684], ["C", 0.5, 0.5, 0.1684], ["C", 0.6667, 0.8333, 0.1684], ["C", 0.5, 1.0, 0.1684], ["C", 0.6667, 0.3333, 0.1684], ["C", 0.8333, 0.6667, 0.1684], ["C", 0.8333, 0.1667, 0.1684], ["Si", 1.0, 0.5, 0.2074], ["Si", 0.1667, 0.8333, 0.2074], ["Si", 0.0, 0.0, 0.2074], ["Si", 0.1667, 0.3333, 0.2074], ["Si", 0.3333, 0.6667, 0.2074], ["Si", 0.3333, 0.1667, 0.2074], ["Si", 0.5, 0.5, 0.2074], ["Si", 0.6667, 0.8333, 0.2074], ["Si", 0.5, 1.0, 0.2074], ["Si", 0.6667, 0.3333, 0.2074], ["Si", 0.8333, 0.6667, 0.2074], ["Si", 0.8333, 0.1667, 0.2074], ["C", 0.1667, 0.6667, 0.2203], ["C", 0.3333, 0.0, 0.2203], ["C", 0.1667, 0.1667, 0.2203], ["C", 0.3333, 0.5, 0.2203], ["C", 0.5, 0.8333, 0.2203], ["C", 0.5, 0.3333, 0.2203], ["C", 0.6667, 0.6667, 0.2203], ["C", 0.8333, 0.0, 0.2203], ["C", 0.6667, 0.1667, 0.2203], ["C", 0.8333, 0.5, 0.2203], ["C", 0.0, 0.8333, 0.2203], ["C", 0.0, 0.3333, 0.2203], ["H", 0.1667, 0.6667, 0.2424], ["H", 0.3333, 0.0, 0.2424], ["H", 0.1667, 0.1667, 0.2424], ["H", 0.3333, 0.5, 0.2424], ["H", 0.5, 0.8333, 0.2424], ["H", 0.5, 0.3333, 0.2424], ["H", 0.6667, 0.6667, 0.2424], ["H", 0.8333, 0.0, 0.2424], ["H", 0.6667, 0.1667, 0.2424], ["H", 0.8333, 0.5, 0.2424], ["H", 0.0, 0.8333, 0.2424], ["H", 0.0, 0.3333, 0.2424], ["O", 0.0225, 0.5205, 0.6], ["O", 0.8306, 0.1534, 0.6009], ["O", 0.6505, 0.2162, 0.8617], ["Sr", 0.9418, 0.3388, 0.9326], ["Sr", 0.0164, 0.1728, 0.6318], ["Nb", 0.3608, 0.4961, 0.6192], ["O", 0.6126, 0.4947, 0.8193], ["O", 0.7405, 0.6298, 0.8705], ["O", 0.1442, 0.8566, 0.82], ["O", 0.6302, 0.4292, 0.7559], ["O", 0.9566, 0.8006, 0.9145], ["O", 0.6533, 0.3123, 0.6647], ["O", 0.6721, 0.6611, 0.9239], ["O", 0.4764, 0.7999, 0.8523], ["O", 0.7409, 0.0637, 0.8384], ["O", 0.2489, 0.0804, 0.8962], ["Sr", 0.2456, 0.7431, 0.6276], ["Nb", 0.829, 0.3023, 0.8436], ["O", 0.9946, 0.509, 0.9664], ["O", 0.3283, 0.6801, 0.966], ["O", 0.0443, 0.8461, 0.7519], ["Nb", 0.1623, 0.9684, 0.8657], ["O", 0.8207, 0.6618, 0.9668], ["Nb", 0.6847, 0.4312, 0.794], ["O", 0.8341, 0.9762, 0.9216], ["Nb", 0.3297, 0.0607, 0.8101], ["Sr", 0.4475, 0.1598, 0.6277], ["O", 0.3862, 0.6227, 0.6465], ["Nb", 0.647, 0.4053, 0.7171], ["O", 0.7877, 0.3321, 0.8077], ["Sr", 0.8323, 0.4682, 0.6287], ["O", 0.3113, 0.1789, 0.5965], ["O", 0.1061, 0.7687, 0.8761], ["O", 0.826, 0.5058, 0.9163], ["Sr", 0.7164, 0.8489, 0.8776], ["Sr", 0.9342, 0.2139, 0.7188], ["O", 0.251, 0.1784, 0.7253], ["O", 0.336, 0.3437, 0.6473], ["Sr", 0.3935, 0.5767, 0.9327], ["O", 0.8787, 0.6009, 0.7905], ["O", 0.0388, 0.1779, 0.7647], ["Nb", 0.6605, 0.9897, 0.9398], ["O", 0.6511, 0.3228, 0.5988], ["Sr", 0.0128, 0.1228, 0.8181], ["Nb", 0.6433, 0.154, 0.6809], ["Nb", 0.5317, 0.9797, 0.8404], ["O", 0.2155, 0.0748, 0.6714], ["O", 0.384, 0.0209, 0.8532], ["Nb", 0.6488, 0.4794, 0.9411], ["O", 0.9771, 0.968, 0.9676], ["O", 0.8309, 0.6629, 0.5979], ["O", 0.6634, 0.3453, 0.9656], ["O", 0.3416, 0.6451, 0.5962], ["Sr", 0.1836, 0.5856, 0.8614], ["O", 0.0118, 0.7278, 0.6457], ["O", 0.4762, 0.9743, 0.6003], ["O", 0.482, 0.3819, 0.7001], ["O", 0.1831, 0.3551, 0.5991], ["Sr", 0.1484, 0.1492, 0.9372], ["O", 0.0059, 0.0016, 0.5967], ["O", 0.4488, 0.9577, 0.8058], ["O", 0.1238, 0.2858, 0.6865], ["Sr", 0.4437, 0.111, 0.9317], ["Nb", 0.0947, 0.0608, 0.7466], ["O", 0.9106, 0.4939, 0.8613], ["O", 0.177, 0.8686, 0.9666], ["O", 0.9508, 0.9982, 0.72], ["Nb", 0.8423, 0.8238, 0.942], ["O", 0.6795, 0.8351, 0.9666], ["O", 0.1448, 0.8469, 0.5981], ["O", 0.5104, 0.5082, 0.5974], ["Nb", 0.8928, 0.632, 0.8861], ["Nb", 0.0059, 0.8038, 0.7898], ["O", 0.8005, 0.5659, 0.7054], ["O", 0.2034, 0.053, 0.783], ["O", 0.492, 0.9968, 0.6656], ["O", 0.5366, 0.8437, 0.9158], ["O", 0.3372, 0.1773, 0.9658], ["Sr", 0.6447, 0.9392, 0.6293], ["O", 0.9893, 0.9595, 0.8617], ["O", 0.1736, 0.5184, 0.9061], ["O", 0.1626, 0.3376, 0.9636], ["Sr", 0.5017, 0.3266, 0.8627], ["O", 0.5182, 0.4967, 0.9666], ["O", 0.498, 0.2302, 0.8027], ["Sr", 0.972, 0.8331, 0.6868], ["O", 0.0103, 0.3143, 0.8462], ["O", 0.2526, 0.141, 0.8373], ["Nb", 0.9666, 0.8286, 0.6178], ["O", 0.6781, 0.2361, 0.7186], ["O", 0.8261, 0.1443, 0.9662], ["Nb", 0.2786, 0.2571, 0.6836], ["O", 0.6873, 0.1442, 0.9194], ["O", 0.8974, 0.8802, 0.7985], ["O", 0.8983, 0.9047, 0.6454], ["O", 0.8046, 0.144, 0.672], ["O", 0.5165, 0.3642, 0.9149], ["Sr", 0.1498, 0.698, 0.9365], ["O", 0.5206, 0.996, 0.966], ["O", 0.6798, 0.8191, 0.5963]]}, "definitions": "The barrier for holes is the channel's valence edge less the insulator's, and that for electrons is the insulator's conduction edge less the channel's. By our own rule, the glass's valence edge passes over one filled level for every 20 anions, which in oxides usually puts it 0.2 to 0.7 eV under the highest, and with nitrogen can put it further. Its conduction edge passes over up to as many empty levels that are spread over fewer than ten atoms.", "run_times": ["r²SCAN and HSE06 on the channel's crystal (8 atoms): 8 s on 16 vCPUs (Intel Xeon).", "melt, quench and vibrations of the glass with PET-MAD, 6 runs (99 atoms): 1,498 to 3,215 s each on 4 vCPUs (AMD EPYC).", "r²SCAN relaxation of the glass in the DFT code, 6 runs (99 atoms): 225 to 737 s each on 16 vCPUs (AMD EPYC, Intel Xeon).", "levels of the glass in the DFT code, once with HSE06 and twice with dielectric-dependent PBE0, 6 runs (99 atoms): 317 to 440 s each on 16 vCPUs (AMD EPYC, Intel Xeon).", "melt and quench of the insulator on the channel with PET-MAD, 10 runs (268 atoms): 671 to 1,529 s each on 16 vCPUs (AMD EPYC, Intel Xeon).", "r²SCAN relaxation of the stack in the DFT code, 10 runs (364 atoms): 271 to 565 s each on 16 vCPUs (AMD EPYC, Intel Xeon)."]}